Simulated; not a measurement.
{"title": "Ge dissolved in HfB₂", "series": ["Ge in conducting borides, oxides and phosphides, between the sites", "Ge in conducting borides, oxides and phosphides, on a metal's site", "Ge in conducting borides, oxides and phosphides, on a non-metal's site", "Guests in HfB₂, between the sites", "Guests in HfB₂, on the B site", "Guests in HfB₂, on the Hf site"], "method": "Plane-wave PAW DFT in our DFT code, in a neutral periodic cell of the ideal crystal, of fixed size, at 0 K, with no zero-point energy or spin–orbit coupling. The learned potential PET-OMat-S 1.0 proposed starting structures, and gives none of the values. r²SCAN relaxed them with quicker settings: a 2×2×2 k-mesh, a smearing of 0.2 eV, coarser grids, larger cores for a host's late metals, and plane waves that fade out around 390 eV. r²SCAN's energies are single points at those structures, on a 5×5×5 mesh (interpolated from a coarser one) with that cutoff at 390 eV and a search for lower electronic and magnetic states, and are extrapolated from a smearing of 0.1 eV to none. PBEsol, RPBE and optB86b-vdW gave single points on the coarse mesh, with spin only where r²SCAN has moments and with those structures stretched to each one's own lattice, and take r²SCAN's correction for the mesh.", "definitions": "A solution energy is that of putting one guest atom in the crystal, and is positive where that costs energy. The guest comes from diamond-cubic Ge. A removed host atom goes to a reservoir at either of two limits. Each is where the host meets that pure element (hexagonal close-packed Hf; α-rhombohedral B) or, if that comes first, where the other element's vacancies cost nothing. Each method has its own limits, which are named as in r²SCAN. These are outer bounds, which ignore antisites, the host's other compounds and any that the guest would form. A relaxation volume is by how much the defect would swell the crystal at a fixed shape (which the bulk modulus also assumes), from the cell's pressure. The strain energy is roughly what that swelling would take off the solution energy, and hasn't been taken off. A route's highest saddle includes the making of any vacancy, and so is its activation energy in equilibrium, along its easiest direction. Routes and sites that aren't listed aren't compared, and may be lower.", "known_errors": "These solution energies haven't been checked against measurements. Interstitials' barriers in compounds haven't been checked against measurements. In compounds, activation energies were on average 51% off the measured ones, and 9 of 10 were too high. That misses our mark for the values. In tests, a final mesh 1.6 times as dense moved 9 solution energies by 0.03 eV on average (0.9% of their size, and 0.06 eV at most). Cells of twice the size moved 15 solution energies by 0.05 eV on average (1.4% of their size, and 0.19 eV at most). VASP in our DFT code's place moved 9 solution energies by 0.01 eV on average (0.3% of their size, and 0.03 eV at most).", "doubts": ["Some of these results are doubtful; see the notes after them."], "host": {"name": "HfB₂", "structure": "AlB₂ type", "space_group": "P6/mmm (191)", "r²SCAN lattice constants, Å": [3.137, 3.137, 3.479], "r²SCAN bulk modulus, GPa": 258, "supercell": "192 sites, at least 12.55 Å from their images", "formation energy, eV per atom": {"r²SCAN": -1.07, "PBEsol": -1.08, "RPBE": -0.98, "optB86b-vdW": -1.04}, "r²SCAN mean Bader charges, e": {"Hf": 1.7, "B": -0.85}, "r²SCAN chemical potentials, in eV from the pure elements'": {"Hf-rich": {"Hf": 0.0, "B": -1.6}, "B-rich": {"Hf": -3.21, "B": 0.0}}}, "sites": {"on the Hf site": {"solution energy, eV": {"against pure Hf": {"r²SCAN": 6.85, "PBEsol": 6.36, "RPBE": 6.06, "optB86b-vdW": 6.25}, "Hf-rich": {"r²SCAN": 6.85, "PBEsol": 6.36, "RPBE": 6.06, "optB86b-vdW": 6.25}, "B-rich": {"r²SCAN": 3.64, "PBEsol": 3.12, "RPBE": 3.12, "optB86b-vdW": 3.13}}, "agreement": "r²SCAN, PBEsol, RPBE and optB86b-vdW put its value against pure Hf from 6.06 to 6.85 eV, a spread of 12% of r²SCAN's value.", "in r²SCAN": {"guest's nearest atoms' distances, Å": {"B": [2.53, 2.53, 2.53, 2.54, 2.54, 2.54, 2.54, 2.54, 2.54, 2.54, 2.54, 2.54], "Hf": [3.11, 3.11, 3.12, 3.12, 3.12, 3.12]}, "guest's Bader charge, e": 0.62, "guest's Bader volume, Å³": 12.5, "guest's moment, μB": 0.0, "relaxation volume, Å³": 1.9, "those distances in the perfect crystal, Å": {"B": [2.51, 2.51, 2.51, 2.51, 2.51, 2.51, 2.51, 2.51, 2.51, 2.51, 2.51, 2.51], "Hf": [3.14, 3.14, 3.14, 3.14, 3.14, 3.14]}, "guest's distance from the site, Å": 0.01, "largest move of a host atom, Å": 0.04, "strain energy of the fixed cell, eV": 0.0, "atoms around the guest (x y z from it, Å)": "B -1.56 -0.90 1.77; B -1.56 -0.90 -1.78; B 0.01 -1.81 1.78; B -1.56 0.91 1.77; B 0.01 -1.81 -1.78; B -1.56 0.92 -1.78; B 1.58 -0.90 1.77; B 1.58 -0.90 -1.78; B 0.01 1.82 1.77; B 1.58 0.91 1.77; B 1.58 0.91 -1.78; B 0.01 1.82 -1.78; Hf -1.55 -2.69 0.00; Hf -3.11 0.01 0.00; Hf 1.57 -2.70 0.00; Hf -1.55 2.71 0.00; Hf 3.12 0.00 0.00; Hf 1.56 2.70 0.00"}}, "on the B site": {"solution energy, eV": {"against pure B": {"r²SCAN": 4.03, "PBEsol": 3.85, "RPBE": 4.0, "optB86b-vdW": 3.93}, "Hf-rich": {"r²SCAN": 2.43, "PBEsol": 2.23, "RPBE": 2.54, "optB86b-vdW": 2.37}, "B-rich": {"r²SCAN": 4.03, "PBEsol": 3.85, "RPBE": 4.0, "optB86b-vdW": 3.93}}, "agreement": "r²SCAN, PBEsol, RPBE and optB86b-vdW put its value against pure B from 3.85 to 4.03 eV, a spread of 4% of r²SCAN's value.", "in r²SCAN": {"guest's nearest atoms' distances, Å": {"B": [1.99, 1.99, 1.99]}, "guest's Bader charge, e": -0.87, "guest's Bader volume, Å³": 13.9, "guest's moment, μB": 0.0, "relaxation volume, Å³": 10.9, "those distances in the perfect crystal, Å": {"B": [1.81, 1.81, 1.81]}, "guest's distance from the site, Å": 0.0, "largest move of a host atom, Å": 0.18, "strain energy of the fixed cell, eV": 0.05, "atoms around the guest (x y z from it, Å)": "B -1.72 -1.00 0.00; B 0.00 1.99 0.00; B 1.72 -1.00 0.00; Hf -1.62 0.93 1.80; Hf 0.00 -1.87 1.80; Hf -1.62 0.93 -1.80; Hf 1.62 0.93 1.80; Hf 0.00 -1.87 -1.80; Hf 1.62 0.93 -1.80; B 1.58 2.75 0.00; B 3.17 0.00 0.00; B -1.58 2.75 0.00; B 1.59 -2.75 0.00; B -3.17 0.00 0.00; B -1.59 -2.75 0.00; B 0.00 0.00 3.50; B 0.00 0.00 -3.50"}}, "added, as an interstitial": {"solution energy, eV": {"r²SCAN": 10.11, "PBEsol": 9.86, "RPBE": 9.7, "optB86b-vdW": 9.76}, "agreement": "r²SCAN, PBEsol, RPBE and optB86b-vdW put it from 9.70 to 10.11 eV, a spread of 4% of r²SCAN's value.", "in r²SCAN": {"form": "The guest is on a site of B, 0.04 Å from its centre. Empty or shared site: B (1.8 Å from the guest). An atom of B (2.1 Å from the guest) lies off the sites, 1.44 Å from an atom of B. An atom of B (2.1 Å from the guest) lies off the sites, 1.44 Å from an atom of B.", "guest's nearest atoms' distances, Å": {"B": [2.03, 2.03, 2.07, 2.08], "Hf": [2.6, 2.6, 2.63, 2.63, 2.63, 2.63]}, "guest's moment, μB": 0.0, "relaxation volume, Å³": 24.1, "atoms around the guest (x y z from it, Å)": "B -1.74 -1.04 0.00; B 1.75 -1.04 0.00; B -0.72 1.94 0.00; B 0.73 1.94 0.00; Hf 0.00 -1.89 1.79; Hf 0.00 -1.89 -1.79; Hf -1.69 0.87 1.81; Hf -1.69 0.87 -1.81; Hf 1.69 0.87 1.81; Hf 1.69 0.87 -1.81; B 1.60 -2.77 0.00; B -1.60 -2.78 0.00; B -3.21 -0.05 0.00; B 3.21 -0.05 0.00; B -1.95 2.81 0.00; B 1.95 2.81 0.00; B 0.00 -0.04 3.49; B 0.00 -0.04 -3.49", "strain energy of the fixed cell, eV": 0.25}}}, "compared": {"Hf-rich": {"lowest of these sites": {"r²SCAN": "B site", "PBEsol": "B site", "RPBE": "B site", "optB86b-vdW": "B site"}, "each route's highest saddle over the guest on its lowest site, eV": {"as an interstitial": {"r²SCAN": 12.43, "PBEsol": 12.29, "RPBE": 11.71, "optB86b-vdW": 12.01}, "by Hf vacancies": {"r²SCAN": 13.11, "PBEsol": 13.63, "RPBE": 11.96, "optB86b-vdW": 12.87}}, "lowest of these routes": {"r²SCAN": "as an interstitial", "PBEsol": "as an interstitial", "RPBE": "as an interstitial", "optB86b-vdW": "as an interstitial"}}, "B-rich": {"lowest of these sites": {"r²SCAN": "Hf site", "PBEsol": "Hf site", "RPBE": "Hf site", "optB86b-vdW": "Hf site"}, "each route's highest saddle over the guest on its lowest site, eV": {"as an interstitial": {"r²SCAN": 11.22, "PBEsol": 11.4, "RPBE": 11.12, "optB86b-vdW": 11.25}, "by Hf vacancies": {"r²SCAN": 5.47, "PBEsol": 6.27, "RPBE": 5.51, "optB86b-vdW": 5.87}}, "lowest of these routes": {"r²SCAN": "by Hf vacancies", "PBEsol": "by Hf vacancies", "RPBE": "by Hf vacancies", "optB86b-vdW": "by Hf vacancies"}}}, "notes_on_the_results": {"doubts": ["The route as an interstitial has doubts, which its own record lists.", "The route by Hf vacancies has doubts, which its own record lists."]}, "run_times": ["r²SCAN relaxation of the perfect supercell, in our DFT code (192 atoms): 156 s on 16 vCPUs (AMD EPYC).", "r²SCAN single points at the full cutoff, on the fine mesh with a search for lower electronic states, and on the coarse mesh, in our DFT code (192 atoms): 618 s on 32 vCPUs (AMD EPYC).", "single points in PBEsol, RPBE, optB86b-vdW, in our DFT code (192 atoms): 311 s on 8 vCPUs (AMD EPYC).", "relaxations of a reference crystal or molecule in each functional, in our DFT code, 8 runs (2 to 36 atoms): 8 to 49 s each on 8 vCPUs (AMD EPYC).", "a search for single sites' forms with the learned potential PET-OMat-S 1.0, which only proposes structures, 2 runs (192 atoms): 86 to 120 s each on 4 vCPUs (Intel Xeon).", "r²SCAN relaxations of one site, in our DFT code, 2 runs (192 atoms): 182 to 205 s each on 8 vCPUs (AMD EPYC 9755).", "r²SCAN single points at the full cutoff, on the fine mesh with a search for lower electronic states, and on the coarse mesh, in our DFT code, 6 runs (192 to 193 atoms): 40 to 54 s each on one H100.", "single points in PBEsol, RPBE, optB86b-vdW, in our DFT code, 3 runs (192 to 193 atoms): 12 to 33 s each on one H100.", "a search for forms and paths with the learned potential PET-OMat-S 1.0, which only proposes structures, 2 runs (193 atoms): 8,778 to 9,850 s each on 8 vCPUs (AMD EPYC, Intel Xeon).", "a stretch of the search for the lowest path, which is many r²SCAN relaxations and elastic bands, in our DFT code, 3 runs (193 atoms): 1,303 to 2,703 s each on one H100.", "a search for forms and paths with the learned potential PET-MAD-S 1.6, which only proposes structures (193 atoms): 10,658 s on 8 vCPUs (Intel Xeon)."]}